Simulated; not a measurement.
{"formula": "C18H15ClN4O2", "space_group": "P-1", "property": "spin–orbit splittings at the band edges", "method": {"name": "r²SCAN with spin–orbit coupling", "program": "dft", "known_error": "In our tests on 11 semiconductors with no atom heavier than tellurium, r²SCAN's split-off energies were typically 5% under the measured ones (in Carrier and Wei, arXiv:cond-mat/0403409), while its gaps are usually too narrow, and its spin splittings have had only one test against measurement (Sakano et al., arXiv:1205.3005)."}, "notes": ["The bands, and so the gap, were made self-consistent with spin–orbit coupling, with no atom moved.", "The crystal has an inversion, which with time reversal keeps every level twofold, so no band's spins are split.", "Coordinates of k are in the reciprocal axes of the conventional cell."], "caution": "The crystal's structure or ground state is in some doubt; see the notes after the results.", "values": {"r²SCAN_gap_without_the_coupling_eV": 1.61, "r²SCAN_gap_with_the_coupling_eV": 1.61, "valence_top_at": "zone-boundary point k = (0.5, 0.5, 0.5)", "conduction_bottom_at": "zone-boundary point k = (0.5, 0.5, 0.5)", "valence_spin_splitting_meV": 0, "valence_spin_splitting_coefficient_α_eV_Å": 0, "conduction_spin_splitting_meV": 0, "conduction_spin_splitting_coefficient_α_eV_Å": 0}, "structure": {"cell": {"a": 7.535, "b": 7.727, "c": 13.82, "alpha": 79.3, "beta": 81.19, "gamma": 79.07}, "sites": [["C", "2i", 0.0185, 0.1719, 0.251], ["C", "2i", 0.0518, 0.3229, 0.1803], ["C", "2i", 0.0541, 0.5078, 0.8058], ["C", "2i", 0.1179, 0.8085, 0.6647], ["C", "2i", 0.1195, 0.1995, 0.866], ["C", "2i", 0.1258, 0.0073, 0.2353], ["C", "2i", 0.1876, 0.4898, 0.723], ["C", "2i", 0.1963, 0.2834, 0.4903], ["C", "2i", 0.2168, 0.6435, 0.6528], ["C", "2i", 0.2234, 0.4375, 0.4266], ["C", "2i", 0.2528, 0.1735, 0.7862], ["C", "2i", 0.2537, 0.0021, 0.1531], ["C", "2i", 0.2732, 0.1156, 0.4634], ["C", "2i", 0.2738, 0.1605, 0.0868], ["C", "2i", 0.2868, 0.3177, 0.7152], ["C", "2i", 0.3262, 0.4296, 0.3328], ["C", "2i", 0.382, 0.109, 0.3719], ["C", "2i", 0.4089, 0.2631, 0.3067], ["H", "2i", 0.074, 0.625, 0.0671], ["H", "2i", 0.0859, 0.0919, 0.9241], ["H", "2i", 0.1083, 0.8879, 0.2883], ["H", "2i", 0.1148, 0.2878, 0.5617], ["H", "2i", 0.1663, 0.5679, 0.4462], ["H", "2i", 0.3201, 0.6314, 0.5896], ["H", "2i", 0.3255, 0.0395, 0.7829], ["H", "2i", 0.3391, 0.8782, 0.1385], ["H", "2i", 0.3731, 0.1586, 0.0212], ["H", "2i", 0.3906, 0.3019, 0.6524], ["H", "2i", 0.4158, 0.5701, 0.207], ["H", "2i", 0.3976, 0.5176, 0.915], ["H", "2i", 0.4409, 0.9787, 0.3529], ["H", "2i", 0.4432, 0.6356, 0.0526], ["H", "2i", 0.4899, 0.2573, 0.2349], ["O", "2i", 0.3396, 0.5841, 0.2734], ["O", "2i", 0.4745, 0.4081, 0.8961], ["N", "2i", 0.0265, 0.3616, 0.8733], ["N", "2i", 0.1431, 0.9684, 0.6023], ["N", "2i", 0.1768, 0.3176, 0.0996], ["N", "2i", 0.2467, 0.9535, 0.5219], ["Cl", "2i", 0.2581, 0.7616, 0.9495]], "relaxed_in": "r²SCAN+rVV10", "starting_structure": "a measured one from the Crystallography Open Database"}, "ground_state": {"method": "r²SCAN+rVV10", "program": "dft", "energy_above_hull_meV_per_atom": 236, "magnetic_order": "none"}, "notes_on_the_results": {"notes": ["Without the coupling, neither edge is a threefold level that lies clear of the other bands, so no split-off energy is given.", "The remaining notes are on the crystal's structure and ground state.", "In our tests on crystals of molecules, so narrow a gap in r²SCAN+rVV10 was typically 25 to 40% narrower than HSE06's, which may itself be too narrow."]}, "run_times": {"this_property": ["r²SCAN single point, 2 runs (80 atoms): 19 s (18 k-points) and 40 s (60 k-points) on 16 vCPUs (Intel Xeon).", "r²SCAN single point with band energies, 3 runs (80 atoms, 18 k-points): from 19 s (bands at 15 k-points) to 54 s (bands at 96 k-points) on 16 vCPUs (Intel Xeon), summing to 96 s.", "r²SCAN+SOC single point with band energies (80 atoms, 18 k-points, with a search for the band edges over many further k-points): 42 s on 16 vCPUs (Intel Xeon).", "Together these used 53 vCPU-minutes."]}}